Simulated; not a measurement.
{"formula": "Tl2GaCrO6", "space_group": "C2/m", "property": "electric field gradients and quadrupole couplings", "method": {"name": "r²SCAN", "program": "dft", "known_error": "In our tests on 74 crystals, none a known magnet or with a U, 83 quadrupole couplings lay typically 10% from the measured ones, but small ones can be far off, and in four salts with nearly degenerate d orbitals Fe's Mössbauer splittings were mostly 1.6 to 3 times too large."}, "notes": ["The gradients are for atoms at rest. Vzz is the tensor's principal value of largest size. A coupling is the size of eQVzz/h, for the isotope's tabulated quadrupole moment Q (Stone, IAEA, INDC(NDS)-0833, 2021). A site's number counts its element's sites in the structure's order.", "Spin–orbit coupling is left out, which can move the gradients at and beside Tl. In our tests it moved some heavy elements' by next to nothing, and Bi's in Bi₂Se₃ by over half.", "We haven't compared a gradient at Tl with measurement, so the known error doesn't cover it.", "The gradients are those of the magnetic state, whose order, uneven filling of the orbitals or slight distortion can give a site a gradient or an asymmetry that the structure's symmetry forbids. Where it makes a site's atoms differ, the largest is given. An NQR line leaves out the hyperfine field of that order, which would split it.", "The remaining notes are on the crystal's structure and ground state.", "Without a U, r²SCAN can turn an insulating oxide or halide with moments into a metal.", "r²SCAN can give a metal moments that are too large, or that the real one lacks, and can choose the wrong order."], "caution": "Some of these results are doubtful; see the notes after them.", "values": {"sites": {"Tl": {"Vzz_1e21_V_per_m2": -24.9, "asymmetry": 0.26}, "Ga": {"Vzz_1e21_V_per_m2": 4.78, "asymmetry": 0.03, "Vzz_axis": "towards a neighbouring O", "isotope": "69Ga", "quadrupole_coupling_size_MHz": 19.7, "highest_NQR_line_MHz": 9.87}, "Cr": {"Vzz_1e21_V_per_m2": 1.87, "asymmetry": 0.29, "isotope": "53Cr", "quadrupole_coupling_size_MHz": 6.77, "highest_NQR_line_MHz": 3.43}, "O1": {"Vzz_1e21_V_per_m2": -9.66, "asymmetry": 0.8, "isotope": "17O", "quadrupole_coupling_size_MHz": 5.98, "highest_NQR_line_MHz": 1.63}, "O2": {"Vzz_1e21_V_per_m2": -2.95, "asymmetry": 0.35, "isotope": "17O", "quadrupole_coupling_size_MHz": 1.83, "highest_NQR_line_MHz": 0.535}}}, "structure": {"cell": {"a": 9.372, "b": 5.448, "c": 5.291, "beta": 124.08}, "sites": [["Tl", "4i", 0.2501, 0, 0.7714], ["Ga", "2a", 0, 0, 0], ["Cr", "2d", 0, 0.5, 0.5], ["O", "4i", 0.2522, 0, 0.3736], ["O", "8j", 0.0661, 0.2496, 0.817]], "relaxed_in": "r²SCAN", "starting_structure": "a calculated one from the Alexandria database"}, "ground_state": {"method": "r²SCAN", "program": "dft", "energy_above_hull_meV_per_atom": 131, "magnetic_order": "antiferromagnetic"}, "notes_on_the_results": {"notes": ["By Löwdin's projections, Ga's p orbital along the axis of Vzz holds 0.43 electrons, and the two across it 0.45 each on average. These counts move charge from anions to cations, so they compare only between sites with like neighbours, and to about 0.03 electron. In our tests an imbalance of under 0.2 electron followed the gradient poorly.", "At Tl, Cr, O1 and O2, a coarser mesh of k-points may change the gradient by up to a quarter, or by 0.04 × 10²¹ V/m² where it is small.", "Where the asymmetry is near 1, Vzz's sign and axis say little."]}, "run_times": {"this_property": ["r²SCAN single point with electric field gradients, 2 runs (20 atoms, spin-polarised): 27 s (392 k-points) and 57 s (840 k-points) on 16 vCPUs (AMD EPYC).", "r²SCAN single point (20 atoms, 450 k-points, spin-polarised): 39 s on 16 vCPUs (AMD EPYC).", "Together these used 33 vCPU-minutes."]}}